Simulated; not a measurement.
{"formula": "Li2AlBS4", "space_group": "I-4", "property": "band gap", "method": {"name": "HSE06, without phonons or spin–orbit coupling, but for the values that name the coupling", "program": "dft", "known_error": "In our tests on crystals other than halides to which it gave 4 to 6 eV, HSE06 missed 14 measured band gaps by 0.4 eV on average, nearly always too narrow, and 28 edges of absorption by as much, either way."}, "structure": {"cell": {"a": 5.476, "c": 9.263}, "sites": [["Li", "2a", 0, 0, 0], ["Li", "2c", 0, 0.5, 0.25], ["Al", "2b", 0, 0, 0.5], ["B", "2d", 0, 0.5, 0.75], ["S", "8g", 0.1991, 0.2817, 0.6336]], "relaxed_in": "r²SCAN", "starting_structure": "a calculated one from the Alexandria database"}, "values": {"band_gap_eV": 4.07, "gap_type": "direct", "valence_top_at": "Γ", "conduction_bottom_at": "Γ", "least_direct_gap_eV": 4.07, "band_gap_with_spin_orbit_eV": 4.06}, "ground_state": {"method": "r²SCAN", "program": "dft", "energy_above_hull_meV_per_atom": 28, "band_gap_eV": 3.5, "magnetic_order": "none"}, "notes_on_the_results": {"notes": ["The gap with spin–orbit coupling is HSE06's, less the 0.01 eV that the coupling takes from the gap in r²SCAN on this structure."]}, "run_times": {"this_property": ["HSE06 single point with band energies (8 atoms, 32 k-points, bands at 4 k-points): 7 s on 16 vCPUs (Intel Xeon).", "r²SCAN+SOC single point with band energies (8 atoms, 75 k-points, with a search for the band edges over many further k-points): 19 s on 16 vCPUs (Intel Xeon).", "Together these used 6.9 vCPU-minutes.", "Of these, the runs added for a study of the band edges with spin–orbit coupling (methods run: r²SCAN+SOC) used 5.1 vCPU-minutes.", "A calculation may also rest on runs that weren't added for it."]}}